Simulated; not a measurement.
{"formula": "Sr3CaHf4O12", "space_group": "Pm", "property": "point defect", "of": {"defect": "O vacancy", "site": ["O", "1b", 0.0655, 0.5, 0.5124]}, "method": {"name": "DD-RSH-CAM supercell at one k-point, with the atoms held where r²SCAN left them after a search in PBEsol, and corrected for its size", "program": "VASP 6.6.1, with our DFT code for the band gap and the permittivities, and pydefect 0.10.1 for the correction", "known_error": "Seven anion vacancies' levels were 0.2 eV from measured ones on average."}, "notes": ["The remaining notes are on the crystal's structure and ground state.", "The gap in r²SCAN is typically 20 to 30% too narrow, by our tests."], "caution": "Some of these results are doubtful; see the notes after them.", "values": {"host_band_gap_eV": 7.3, "stable_charges": [2, 1, 0], "further_charges_may_be_stable": true, "transition_levels": [{"charges": "+2/+1", "above_valence_band_eV": 4.46, "below_conduction_band_eV": 2.84}, {"charges": "+1/0", "above_valence_band_eV": 5.41, "below_conduction_band_eV": 1.89}]}, "structure": {"cell": {"a": 5.718, "b": 8.121, "c": 5.782, "beta": 90.16}, "sites": [["Sr", "1a", 0, 0, 0], ["Sr", "1a", 0.4846, 0, 0.507], ["Sr", "1b", 0.4981, 0.5, 0.4436], ["Ca", "1b", 0.9856, 0.5, 0.9306], ["Hf", "2c", 0.4928, 0.2525, 0.9738], ["Hf", "2c", 0.9938, 0.2519, 0.4712], ["O", "1a", 0.5635, 0, 0.9655], ["O", "1a", 0.9202, 0, 0.4485], ["O", "1b", 0.0655, 0.5, 0.5124], ["O", "1b", 0.3994, 0.5, 0.9856], ["O", "2c", 0.2092, 0.2093, 0.757], ["O", "2c", 0.2846, 0.2158, 0.2631], ["O", "2c", 0.7085, 0.2872, 0.6882], ["O", "2c", 0.7877, 0.3009, 0.1794]], "relaxed_in": "r²SCAN", "starting_structure": "a calculated one from the Materials Project"}, "ground_state": {"method": "r²SCAN", "program": "our DFT code", "energy_above_hull_meV_per_atom": 8, "magnetic_order": "none"}, "notes_on_the_results": {"notes": ["Charges from +2 to 0 were calculated, in a supercell of 80 atoms whose images lie 11.4 Å apart. There, at one mean-value k-point, away from Γ, VASP relaxed eight defect structures with PBEsol, and then, with r²SCAN, the best at each charge that the defect held. A relaxation stops, often at its first step in the second functional, once it is predicted to gain under 4 meV more in the first or 8 meV in the second, and that gain is counted. One that runs out of steps may have up to 50 meV left. The size correction (after Kumagai and Oba) uses a static permittivity of 26 to 33 by axis. Of three sites it is on the one that is lowest at a charge of +2, by 0.11 and 0.14 eV in PBEsol. Its other charges were started only there, and on another site its levels may differ. Of the eight sites that O has, only three were calculated.", "VASP then ran DD-RSH-CAM on three of the defect's structures and on the perfect cell, with the atoms held. Those are the states that were stable in r²SCAN or might become so, and the hybrid hasn't tested any other charge. The valence-band top is the perfect cell's highest level, moved by r²SCAN's step from its k-point to the true top, and the gap of 7.3 eV is DD-RSH-CAM's by our DFT code. These values leave out spin–orbit coupling, which narrows the ground state's gap by 0.09 eV. DD-RSH-CAM's share of exact exchange falls from 100% at short range to 24% at long range, which is the inverse of the crystal's electronic permittivity, and is half way between at 0.3 Å. Where a band edge is made of d levels whose shell isn't full, DD-RSH-CAM's gap can be far too wide: by 1 to 3 eV in the monoxides from MnO to NiO (Liu et al., 2020, J. Phys.: Condens. Matter 32, 015502). In our tests it is 0.7 eV too wide in TiO₂, whose shell is empty, and in LiCoO₂, whose cobalt has no moment, it is 6.5 eV where HSE06 gives 4.2.", "As the Fermi level rises through the gap, the defect's charge goes from +2 to +1, then 0. (+2/+1) lies 4.46 eV above the valence-band top and 2.84 eV below the conduction-band bottom. (+1/0) lies 5.41 eV above the valence-band top and 1.89 eV below the conduction-band bottom. No negative state was found to be stable in the gap.", "Counting from the valence-band top, the study from r²SCAN's energies, in HSE06's gap of 5.9 eV, has (+2/+1) at 3.58 eV; (+1/0) at 4.54 eV. That puts (+2/+1) 2.33 eV and (+1/0) 1.36 eV below HSE06's conduction-band bottom.", "At a charge of +2, its 2 nearest Hf (at first 2.07 Å away) move about 0.2 Å outwards, its nearest Ca (at first 2.46 Å away) moves about 0.25 Å outwards, and its nearest Sr (at first 2.51 Å away) moves about 0.15 Å outwards. At a charge of +1, with one unpaired electron and 50% of the atoms' spin on two Hf, its 2 nearest Hf (at first 2.07 Å away) move about 0.1 Å outwards, its nearest Ca (at first 2.46 Å away) moves about 0.1 Å outwards, and its nearest Sr (at first 2.51 Å away) moves about 0.05 Å outwards. At a charge of 0, its 2 nearest Hf (at first 2.07 Å away) move by under 0.05 Å on average, its nearest Ca (at first 2.46 Å away) moves about 0.05 Å outwards, and its nearest Sr (at first 2.51 Å away) moves by under 0.05 Å on average.", "No run was made at a negative charge, since the search stops where PBEsol shows no level of the defect's own for more electrons, so such a state isn't ruled out."]}, "run_times": {"this_property": ["Our DFT code, r²SCAN DFPT permittivity and Born charges with their ground state (20 atoms, 36 k-points, further k-points of its own for the field's response): 27 s on 16 vCPUs (AMD EPYC).", "Our DFT code, RPA@r²SCAN dielectric matrix at one q-point with its ground state (20 atoms, 2 k-points, 1,120 empty bands, 150 eV screening cutoff): 31 s on 16 vCPUs (Intel Xeon).", "Our DFT code, DD-RSH-CAM single point (20 atoms, 24 k-points): 1.7 min on 16 vCPUs (Intel Xeon 6975P-C).", "Our DFT code, DD-RSH-CAM's screened stand-in single point with band energies (20 atoms, 24 k-points, bands at 1 k-point): 1.8 min on 16 vCPUs (Intel Xeon).", "Our DFT code, r²SCAN single point (20 atoms, 36 k-points): 29 s on 4 vCPUs (Intel Xeon).", "Our DFT code, HSE06 single point with band energies (20 atoms, 24 k-points, bands at 1 k-point): 89 s on 16 vCPUs (Intel Xeon).", "Our DFT code, r²SCAN single point with band energies (20 atoms, 64 k-points, bands at 4 k-points): 43 s on 4 vCPUs (Intel Xeon).", "Our DFT code, r²SCAN DFPT Γ-point phonons, permittivity and Born charges with their ground state (20 atoms, 36 k-points, further k-points of its own for the field's response): 1.8 min on 16 vCPUs (Intel Xeon).", "pydefect, finite-size charge corrections, 10 runs: 2 s each on 4 vCPUs, summing to 20 s.", "Its runs, timed or not, include those on the perfect crystal, and the semilocal search for the defect's structures."]}}